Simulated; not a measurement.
{"formula": "Ba5Au2Ga2", "space_group": "Cmce", "property": "relaxed structure and formation energy", "method": {"name": "r²SCAN", "program": "dft", "known_error": "On alloys and other crystals with few anions or none in our tests, it missed measured formation enthalpies by 0.05 eV per atom and volumes by 1.5% on average. Its competing phases and elements may have used any of our builds. Put on one zero, their energies agreed within 0.13 meV per atom in nine of ten, but about one magnetic run in fifty ended in another state."}, "notes": ["A learned potential took the relaxation's first steps, and DFT finished it. No distortion of lower symmetry was looked for, except any that an order of spins or orbitals brings, so the crystal may be unstable against one.", "The values with spin–orbit coupling rest on a further run, with no atom moved. All the others leave it out.", "The hull is built from a list of measured and predicted phases of these elements, in the same method. Most of those were relaxed by a learned potential and then loosely by DFT, which in a few left the potential's cell as it was.", "In our tests the cohesive energies of 22 transition metals missed by 0.4 eV per atom on average, and a compound carries its elements' errors in proportion.", "The states at the Fermi level are averaged over about 0.1 eV.", "A label such as Ba1 counts that element's sites, in the structure's order.", "The formation energy is relative to bcc Ba, fcc Au and α-Ga.", "Our list of phases has no other structure of this formula, so none was compared."], "values": {"formation_energy_eV_per_atom": -0.556, "energy_above_hull_meV_per_atom": 28, "cohesive_energy_eV_per_atom": 3.08, "band_gap_eV": 0.0, "states_at_fermi_level_per_eV_per_atom": 0.8, "unenhanced_sommerfeld_coefficient_mJ_per_K2_per_mol_of_atoms": 1.88, "density_g_per_cm3": 6.1, "volume_Å3_per_atom": 36.92, "magnetic_order": "none", "formation_energy_with_spin_orbit_eV_per_atom": -0.553, "band_gap_with_spin_orbit_eV": 0.0, "states_at_fermi_level_with_spin_orbit_per_eV_per_atom": 0.78, "dimensions_of_bonding": 3, "is_polar": false, "nearest_neighbours_Å": {"Ga–Ga": 2.48, "Ba–Au": 3.33, "Ba–Ga": 3.51}, "neighbours": {"Ba1": "4 Ga (2 at 3.53 and 2 at 3.56 Å), 2 Au at 3.57 Å and 8 Ba (4 at 4.10 and 4 at 4.12 Å)", "Ba2": "3 Au (1 at 3.33, 1 at 3.36 and 1 at 3.49 Å), 3 Ga (1 at 3.51, 1 at 3.58 and 1 at 3.79 Å) and 4 Ba at 4.01 to 4.17 Å", "Au": "7 Ba at 3.33 to 3.57 Å", "Ga": "1 Ga at 2.48 Å and 8 Ba at 3.51 to 3.79 Å"}, "lowest_mixture_of_other_formulas": [{"formula": "Ba8Ga7", "space_group": "P2_13", "share_of_atoms": 0.476, "formation_energy_eV_per_atom": -0.468, "structure_is_from": "the Materials Project"}, {"formula": "Ba3Au2", "space_group": "R-3", "share_of_atoms": 0.397, "formation_energy_eV_per_atom": -0.657, "structure_is_from": "the Materials Project"}, {"formula": "BaAu", "space_group": "Pnma", "share_of_atoms": 0.127, "formation_energy_eV_per_atom": -0.789, "structure_is_from": "the Materials Project"}], "energy_above_that_mixture_meV_per_atom": 28}, "structure": {"cell": {"a": 17.887, "b": 8.521, "c": 8.72}, "sites": [["Ba", "4a", 0, 0, 0], ["Ba", "16g", 0.1445, 0.1704, 0.3284], ["Au", "8d", 0.1993, 0, 0], ["Ga", "8f", 0, 0.0992, 0.6037]], "relaxed_in": "r²SCAN", "before_relaxation": {"source": "a calculated one from the Alexandria database", "space_group": "Cmce", "cell": {"a": 18.049, "b": 8.634, "c": 8.761}, "sites": [["Ba", "4a", 0, 0, 0], ["Ba", "16g", 0.144, 0.1707, 0.3303], ["Au", "8d", 0.199, 0, 0], ["Ga", "8f", 0, 0.102, 0.6047]]}}, "notes_on_the_results": {"notes": ["The relaxed crystal is itself among the listed phases, one from Alexandria.", "No lower state came from starting with parallel or opposed spins."]}, "run_times": {"relaxation_and_ground_state": ["The learned potential PET-MAD, first guess at the structure, which DFT may not use (18 atoms): 11 s on 4 vCPUs (AMD EPYC).", "r²SCAN single point, 2 runs (18 atoms): 43 s (48 k-points, light settings) and 90 s (3×3×3 k-mesh, spin-polarised) on 4 vCPUs (Intel Xeon).", "r²SCAN single point, 7 runs (18 atoms, 48 k-points, spin-polarised, light settings): 13 to 61 s each on 16 vCPUs, summing to 4.0 min.", "r²SCAN relaxation, 2 runs (18 atoms): 28 s (72 k-points, 7 steps) and 28 s (144 k-points, 2 steps) on 16 vCPUs (Intel Xeon).", "r²SCAN single point with band energies (18 atoms, 90 k-points, bands at 82 k-points): 45 s on 16 vCPUs (Intel Xeon).", "r²SCAN single point with density of states (18 atoms, 36 k-points, 288-point k-mesh for the density of states): 40 s on 16 vCPUs (Intel Xeon).", "r²SCAN+SOC single point with density of states (18 atoms, 36 k-points, 288-point k-mesh for the density of states): 93 s on 16 vCPUs (Intel Xeon).", "Together these used 2.3 vCPU-hours."]}}